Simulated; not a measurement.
{"material": "amorphous SiO₂/largely crystalline HfO₂ with an oxide layer of 75% V and 25% Be", "family": "dipole layers between amorphous silica and largely crystalline hafnia", "design": {"dopant": "Be", "codopant": "V", "share": 75}, "added_cations_1e14_per_cm2": {"Be": 1.81, "V": 5.44}, "method": "Learned potentials made this structure. NEP89 quenched the two films, and PET-MAD relaxed them, and then, with every mass set to 25 u, melted the middle of the stack at 5000 K, held it at 3200 K for 4.5 ps, cooled it to 1400 K in 9 ps and then to 100 K, and relaxed it. r²SCAN at 500 eV (PAW, Γ point, dipole correction) then relaxed it for up to 12 steps, towards 0.12 eV/Å. Atoms tagged 0 stayed where the potentials put them, and those tagged 2 moved as one body. The undoped stacks' and crystalline oxides' values were calculated beforehand in the DFT code, with the same PAW files. A threshold shift is the vacuum step of a blank, which is the same stack with a layer of HfO₂, less this stack's.", "check_against_measurements": "This method missed its check: for six elements, differences between mean shifts were 0.32 V off, where 0.25 was allowed and predicting no change gives 0.44. That supports a large change's direction, and not its size. The other quantities are unchecked. No measured shift was compared for Be. No measured shift was compared for V.", "limits": "There is no silicon channel, gate metal or fixed charge, and the layer was put at the interface by hand. The potentials have no explicit long-range electrostatics. PET-MAD's energies favour large dipoles more than r²SCAN's do, so it probably exaggerates differences between layers. The slab's free faces can set its gap. The melt's height is fixed by an assumed volume for each oxide, which the added thickness mostly repeats.", "note": "This is one small glass. Its step scatters from glass to glass by 0.6 to 1.2 V, depending on the layer, so only the mean of many is a prediction. A state's shares are as the DFT code divides it among the atoms, and another division would give other shares.", "zero_of_the_shifts": "The blank only adds HfO₂ to HfO₂, which should shift nothing, yet its vacuum step lies 0.26 ± 0.05 V from that of the stack with no layer, for an unknown cause. So the zero of these shifts is unsure by about that much, and those from the blank were mostly more negative than the measured ones.", "threshold_shift_of_all_cells_V": {"mean": 0.0, "standard_error": 0.072, "cells": 127, "mean_from_the_stack_with_no_layer": 0.265}, "r2SCAN": {"vacuum_step_hafnia_less_silica_eV": -1.575, "slab_gap_eV": 2.07, "highest_filled_state_shares": {"Si": 0.0, "O": 0.94, "Hf": 0.05, "V": 0.01, "Be": 0.0}, "lowest_empty_state_shares": {"Si": 0.01, "O": 0.27, "Hf": 0.01, "V": 0.71, "Be": 0.0}, "threshold_shift_V": -0.447, "largest_force_left_eV_per_angstrom": 0.097, "dopants": {"Be": {"effective_coordination_number": 2.7, "oxygen_bond_angstrom": 1.534, "share_of_its_oxygens_on_Si": 0.67, "share_of_its_oxygens_on_Hf": 0.0}, "V": {"effective_coordination_number": 3.96, "oxygen_bond_angstrom": 1.715, "share_of_its_oxygens_on_Si": 0.33, "share_of_its_oxygens_on_Hf": 0.43}}, "Si_O_Si_bridges": 42, "oxygens_on_one_Si": 12, "O_O_bonds": 0}, "structure_from_the_learned_potentials": {"cell_angstrom": [10.5, 10.5, 30.0], "elements": "Si O Si O Si O Si Si O O O Si O Si O O O Si O O O O Si O Si O O O O Si O O O O O O Si Si Si Si Si O O O O O Si O O O O O O O O O Si O O O Si Si O O O Si O Si O O Si Si O O Hf Hf O O Hf O Hf O O O O Hf Hf O Hf O Hf O O Hf O O O O O Hf O Hf O O O O Hf O O O O Hf O O Hf O O Hf Hf O O Hf O Hf Hf O Hf O O O Hf O O O Hf O O O O O O Hf Hf O V O O O O V O O O O O O O O O O O V V Be V O V O Be", "tags": "0101000011111101111111011001100100101110100001111000001000010100110100101212211221211221122211122111212111112212111122111222121212212212221212221111111111111111111111111", "positions_angstrom": [[3.743, 9.258, 7.548], [3.006, 4.26, 10.272], [0.996, 9.025, 6.706], [5.547, 3.612, 10.898], [5.669, 6.847, 7.714], [3.729, 0.395, 7.761], [1.188, 6.043, 6.387], [9.689, 3.949, 6.155], [9.479, 9.569, 12.608], [1.542, 8.224, 13.37], [9.683, 2.202, 16.115], [8.689, 1.66, 9.558], [1.182, 8.125, 10.713], [1.675, 4.528, 11.196], [6.398, 7.084, 9.139], [8.092, 0.192, 15.46], [5.581, 1.493, 13.31], [10.276, 5.46, 15.495], [0.37, 4.636, 10.188], [9.158, 0.928, 10.91], [5.379, 4.089, 14.029], [1.505, 3.485, 12.385], [3.985, 4.706, 6.508], [9.335, 1.49, 13.563], [8.652, 1.684, 15.014], [5.349, 4.508, 5.582], [6.988, 3.467, 7.416], [8.25, 3.175, 10.064], [3.432, 1.905, 11.086], [10.188, 5.199, 8.821], [9.614, 4.097, 7.782], [0.134, 9.229, 15.918], [8.946, 6.193, 9.105], [3.477, 3.138, 6.746], [1.893, 5.979, 11.934], [4.702, 2.614, 8.828], [6.379, 2.81, 13.669], [8.812, 8.15, 12.272], [4.146, 3.096, 10.273], [4.295, 1.884, 7.444], [7.143, 3.864, 11.054], [2.595, 9.152, 6.398], [4.532, 5.652, 7.758], [8.241, 4.316, 5.45], [0.747, 9.041, 8.317], [0.975, 0.856, 12.3], [1.05, 7.316, 12.088], [8.106, 8.012, 10.832], [9.975, 7.035, 12.395], [8.18, 1.117, 6.412], [0.695, 7.567, 6.039], [9.844, 1.242, 8.421], [0.072, 10.287, 6.218], [0.232, 5.026, 5.569], [2.002, 0.022, 10.173], [2.716, 5.594, 5.983], [6.854, 4.629, 6.264], [5.634, 1.477, 6.631], [7.288, 1.22, 8.822], [7.423, 3.326, 12.543], [9.772, 1.103, 6.77], [9.891, 0.618, 12.318], [5.046, 8.304, 7.211], [3.22, 8.6, 8.941], [7.346, 5.472, 11.012], [7.7, 6.678, 9.997], [6.85, 6.189, 6.774], [1.784, 9.064, 9.56], [0.929, 5.877, 7.998], [10.278, 2.436, 5.971], [2.445, 0.701, 11.586], [7.044, 1.832, 7.326], [9.161, 1.275, 20.901], [3.036, 3.007, 22.537], [8.378, 3.127, 20.374], [1.787, 6.499, 24.124], [5.89, 4.753, 24.548], [4.767, 8.094, 17.328], [8.488, 10.025, 20.296], [0.64, 4.75, 24.55], [1.787, 3.001, 24.124], [4.282, 1.335, 20.924], [8.285, 3.0, 22.538], [1.441, 9.278, 18.478], [7.057, 4.848, 20.525], [9.699, 8.249, 23.02], [7.037, 3.001, 24.124], [1.034, 6.606, 15.583], [2.732, 2.851, 20.361], [0.643, 8.25, 24.544], [4.449, 8.253, 23.019], [5.564, 10.003, 22.734], [1.773, 6.347, 18.478], [2.762, 6.406, 20.422], [0.142, 4.552, 16.79], [0.642, 1.252, 24.547], [8.284, 6.504, 22.537], [6.568, 10.055, 19.775], [4.851, 6.931, 13.362], [2.549, 9.852, 20.454], [3.083, 4.755, 24.496], [5.247, 1.152, 19.151], [0.313, 6.498, 22.734], [4.194, 4.678, 20.914], [1.711, 8.083, 20.713], [9.235, 8.267, 20.869], [5.312, 8.4, 19.185], [9.201, 6.154, 18.583], [0.315, 3.002, 22.734], [3.034, 10.0, 22.536], [4.268, 8.159, 20.872], [9.7, 4.749, 23.021], [9.603, 4.845, 20.866], [7.001, 7.324, 19.238], [5.508, 4.448, 19.307], [1.698, 1.165, 20.383], [8.334, 1.255, 24.495], [1.786, 10.0, 24.121], [3.23, 6.876, 17.187], [4.179, 2.892, 18.847], [1.666, 4.631, 20.451], [9.7, 1.252, 23.02], [5.892, 1.251, 24.549], [7.036, 6.502, 24.123], [0.287, 4.784, 18.897], [3.084, 8.251, 24.494], [8.35, 6.447, 20.436], [3.084, 1.253, 24.489], [5.957, 0.472, 17.226], [8.331, 4.752, 24.492], [4.449, 4.753, 23.02], [6.671, 2.545, 19.488], [8.335, 8.252, 24.496], [8.284, 10.003, 22.538], [7.634, 6.522, 17.252], [5.563, 3.002, 22.735], [3.034, 6.502, 22.537], [5.892, 8.254, 24.547], [6.33, 6.344, 15.431], [0.311, 10.0, 22.734], [4.281, 6.296, 18.951], [4.452, 1.251, 23.018], [7.038, 10.002, 24.125], [5.563, 6.504, 22.733], [0.357, 10.058, 17.554], [1.636, 3.267, 18.188], [3.753, 5.62, 15.723], [9.415, 10.212, 18.489], [8.926, 6.245, 15.774], [5.966, 8.318, 13.502], [5.675, 9.27, 14.924], [2.726, 8.508, 15.865], [3.378, 10.415, 12.61], [5.704, 9.433, 12.35], [7.637, 7.856, 13.387], [10.447, 4.65, 14.162], [7.342, 2.622, 14.97], [7.426, 8.604, 16.981], [1.626, 2.973, 15.25], [6.484, 5.02, 17.698], [1.176, 0.987, 17.149], [0.824, 2.739, 16.685], [5.079, 5.684, 14.629], [4.816, 0.309, 12.788], [6.744, 9.912, 16.205], [3.977, 10.036, 19.026], [1.308, 8.231, 15.099], [9.542, 3.226, 18.857], [1.021, 3.641, 13.799]]}, "structure_after_r2SCAN": {"cell_angstrom": [10.5, 10.5, 30.0], "elements": "Si O Si O Si O Si Si O O O Si O Si O O O Si O O O O Si O Si O O O O Si O O O O O O Si Si Si Si Si O O O O O Si O O O O O O O O O Si O O O Si Si O O O Si O Si O O Si Si O O Hf Hf O O Hf O Hf O O O O Hf Hf O Hf O Hf O O Hf O O O O O Hf O Hf O O O O Hf O O O O Hf O O Hf O O Hf Hf O O Hf O Hf Hf O Hf O O O Hf O O O Hf O O O O O O Hf Hf O V O O O O V O O O O O O O O O O O V V Be V O V O Be", "tags": "0101000011111101111111011001100100101110100001111000001000010100110100101212211221211221122211122111212111112212111122111222121212212212221212221111111111111111111111111", "positions_angstrom": [[3.743, 9.258, 7.548], [3.025, 4.231, 10.241], [0.996, 9.025, 6.706], [5.572, 3.569, 10.914], [5.669, 6.847, 7.714], [3.729, 0.395, 7.761], [1.188, 6.043, 6.387], [9.689, 3.949, 6.155], [9.528, 9.485, 12.572], [1.612, 8.058, 13.451], [9.687, 1.952, 16.14], [8.695, 1.636, 9.56], [1.248, 8.169, 10.768], [1.692, 4.496, 11.157], [6.398, 7.084, 9.139], [8.207, -0.101, 15.427], [5.731, 1.225, 13.127], [10.404, 5.196, 15.534], [0.375, 4.622, 10.173], [9.169, 0.878, 10.899], [5.367, 3.752, 14.007], [1.519, 3.425, 12.318], [3.985, 4.706, 6.508], [9.37, 1.364, 13.559], [8.686, 1.435, 15.016], [5.349, 4.508, 5.582], [6.988, 3.467, 7.416], [8.272, 3.148, 10.074], [3.464, 1.887, 11.1], [10.188, 5.199, 8.821], [9.614, 4.097, 7.782], [0.28, 8.777, 16.054], [8.946, 6.193, 9.105], [3.477, 3.138, 6.746], [1.948, 5.939, 11.886], [4.702, 2.614, 8.828], [6.443, 2.553, 13.606], [8.863, 8.063, 12.268], [4.167, 3.077, 10.28], [4.295, 1.884, 7.444], [7.167, 3.824, 11.074], [2.595, 9.152, 6.398], [4.532, 5.652, 7.758], [8.241, 4.316, 5.45], [0.747, 9.041, 8.317], [1.008, 0.802, 12.284], [1.112, 7.272, 12.089], [8.105, 7.965, 10.854], [10.037, 6.96, 12.351], [8.18, 1.117, 6.412], [0.695, 7.567, 6.039], [9.844, 1.242, 8.421], [0.072, 10.287, 6.218], [0.232, 5.026, 5.569], [1.992, 0.062, 10.111], [2.716, 5.594, 5.983], [6.854, 4.629, 6.264], [5.634, 1.477, 6.631], [7.288, 1.22, 8.822], [7.462, 3.244, 12.55], [9.772, 1.103, 6.77], [9.926, 0.535, 12.287], [5.046, 8.304, 7.211], [3.22, 8.6, 8.941], [7.351, 5.436, 11.016], [7.691, 6.648, 9.999], [6.85, 6.189, 6.774], [1.788, 9.078, 9.558], [0.929, 5.877, 7.998], [10.278, 2.436, 5.971], [2.471, 0.672, 11.544], [7.044, 1.832, 7.326], [9.347, 0.811, 20.978], [3.233, 2.539, 22.624], [8.591, 2.671, 20.441], [1.984, 6.031, 24.21], [6.087, 4.286, 24.634], [5.012, 7.632, 17.398], [8.669, 9.556, 20.397], [0.837, 4.282, 24.637], [1.984, 2.534, 24.21], [4.496, 0.861, 21.011], [8.482, 2.533, 22.625], [1.668, 8.992, 18.566], [7.258, 4.412, 20.584], [9.896, 7.782, 23.106], [7.234, 2.534, 24.211], [1.254, 6.238, 15.603], [2.975, 2.409, 20.511], [0.84, 7.782, 24.631], [4.646, 7.786, 23.106], [5.761, 9.535, 22.821], [1.955, 5.939, 18.547], [2.957, 5.962, 20.497], [0.204, 4.22, 16.792], [0.839, 0.784, 24.633], [8.481, 6.037, 22.624], [6.759, 9.641, 19.862], [4.98, 6.632, 13.487], [2.77, 9.427, 20.525], [3.28, 4.287, 24.583], [5.453, 0.722, 19.223], [0.51, 6.03, 22.821], [4.406, 4.223, 21.0], [1.934, 7.654, 20.765], [9.443, 7.806, 20.965], [5.508, 7.965, 19.272], [9.377, 5.707, 18.653], [0.512, 2.534, 22.82], [3.231, 9.533, 22.623], [4.479, 7.705, 20.964], [9.897, 4.282, 23.107], [9.811, 4.389, 20.938], [7.252, 6.969, 19.317], [5.708, 4.01, 19.37], [1.913, 0.748, 20.458], [8.531, 0.787, 24.582], [1.983, 9.532, 24.208], [3.4, 6.501, 17.262], [4.351, 2.453, 18.948], [1.883, 4.151, 20.445], [9.897, 0.784, 23.107], [6.089, 0.784, 24.636], [7.233, 6.035, 24.209], [0.473, 4.345, 18.906], [3.281, 7.784, 24.581], [8.56, 5.993, 20.512], [3.281, 0.786, 24.576], [6.15, 0.122, 17.287], [8.528, 4.285, 24.579], [4.646, 4.285, 23.107], [6.869, 2.124, 19.552], [8.532, 7.784, 24.583], [8.481, 9.536, 22.625], [7.804, 6.175, 17.338], [5.76, 2.534, 22.822], [3.232, 6.034, 22.624], [6.09, 7.787, 24.633], [6.544, 5.852, 15.476], [0.508, 9.533, 22.821], [4.463, 5.884, 19.04], [4.649, 0.784, 23.105], [7.235, 9.534, 24.212], [5.76, 6.036, 22.819], [0.514, 9.683, 17.639], [1.796, 2.916, 18.003], [3.941, 5.24, 15.838], [9.577, 9.768, 18.581], [9.134, 6.084, 15.873], [6.027, 8.07, 13.543], [5.778, 8.986, 14.987], [2.916, 8.15, 15.944], [3.411, 10.304, 12.49], [5.653, 9.128, 12.369], [7.722, 7.717, 13.409], [10.465, 4.433, 14.165], [7.336, 2.316, 14.947], [7.6, 8.273, 17.005], [1.625, 2.663, 15.126], [6.68, 4.648, 17.787], [1.183, 0.628, 17.076], [0.895, 2.41, 16.599], [5.222, 5.328, 14.696], [4.87, 0.081, 12.673], [6.916, 9.577, 16.236], [4.199, 9.588, 19.092], [1.483, 7.893, 15.182], [9.758, 2.768, 18.922], [1.021, 3.439, 13.733]]}, "run_times": ["melt and quench of 2 cells with the learned potential PET-MAD, 64 runs (169 atoms): 3,076 to 5,686 s each on 4 vCPUs (AMD EPYC, Intel Xeon).", "r²SCAN relaxation, 127 runs (169 atoms): 107 to 1,197 s each on 16 vCPUs (AMD EPYC, Intel Xeon).", "HSE06 single point, 4 runs (169 atoms): 589 to 665 s each on 16 vCPUs (AMD EPYC)."]}